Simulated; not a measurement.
{"formula": "BaPdS2", "space_group": "Cmcm", "property": "refractive index and optical absorption", "method": {"name": "r²SCAN+rVV10 by independent particles, moved to HSE06's gap, without excitons, local fields, phonons or spin–orbit coupling", "program": "dft", "known_error": "In our tests on 54 crystals with direct gaps over 1.2 eV, it missed the refractive index measured below the gap by 3% on average, while Abbe numbers were about a quarter too high, and absorption near the edge was often only half the measured."}, "notes": ["The onsets share the error of HSE06's gap. In our tests on nine compounds of Pd, Pt or Ir without moments, none an oxide, fluoride or chloride, HSE06 missed the measured gap by 0.3 eV on average, either way."], "caution": "Some of these results are doubtful; see the notes after them.", "structure": {"cell": {"a": 6.783, "b": 10.661, "c": 5.6}, "sites": [["Ba", "4c", 0, 0.3497, 0.25], ["Pd", "4a", 0, 0, 0], ["S", "8g", 0.2373, 0.0965, 0.25]], "relaxed_in": "r²SCAN+rVV10", "starting_structure": "a calculated one from the Materials Project"}, "values": {"refractive_index_at_long_wavelengths": 2.62, "electronic_permittivity": 6.86, "refractive_index_at_589_nm": 3.0, "refractive_index_at_589_nm_by_polarisation": {"along a": 3.19, "along b": 2.36, "along c": 3.35}, "birefringence_at_long_wavelengths": 0.412, "birefringence_at_589_nm": 0.991, "abbe_number": null, "onset_of_direct_absorption_at_1_per_μm_eV": 1.87, "onset_above_band_gap_eV": 0.68, "onset_of_direct_absorption_at_10_per_μm_eV": 2.64, "direct_absorption_at_589_nm_per_μm": 2.0, "efficiency_of_an_ideal_solar_cell_0.5_μm_thick_by_direct_absorption_percent": 17.7}, "ground_state": {"method": "r²SCAN+rVV10", "program": "dft", "energy_above_hull_meV_per_atom": 15, "magnetic_order": "none"}, "notes_on_the_results": {"notes": ["Every transition is moved up by 0.88 eV, which makes the least direct gap 1.19 eV, as in HSE06. That is also its band gap.", "The transition across r²SCAN+rVV10's least direct gap, at Γ, is forbidden or nearly so: its Kane energy 2|p|²/m is under 0.01 eV. The first transition at that point whose mean Kane energy is 1 eV or more lies 1.46 eV higher.", "Direct absorption that is under 1 per μm, but can still matter in a thick piece, begins at the least direct gap of 1.19 eV.", "Some polarisation reaches 1 per μm at 1.76 eV, and at 2.00 eV all of them do, a spread of 0.24 eV. By axis, it is first reached at 2.00 eV along a, 1.76 eV along b and 1.93 eV along c.", "Up to 8 eV, the mean ε₂, smoothed, has peaks of 9.0 at 3.0 eV, 6.1 at 4.0 eV and 7.0 at 6.5 eV.", "Light of 589 nm lies above the direct gap, so the index there is the real part of a complex one, which we haven't tested and which can change fast with the wavelength. The mean index rises by 0.4570 from 656 to 486 nm, for an Abbe number of 4.4, which doesn't count, since the crystal absorbs at or near those wavelengths.", "Sunlight (AM1.5G) offers 40.3 mA/cm² above the band gap of 1.19 eV, of which a film 500 nm thick on a mirror, with no reflection at its front, absorbs 21.7. With only the radiative loss of a perfect absorber with that gap, a film's efficiency would be 17.7%. That is as uncertain as the absorption near the edge.", "The shift exceeds the gap that it corrects, so the strength of the absorption near the edge is uncertain.", "The remaining notes are on the crystal's structure and ground state.", "In r²SCAN+rVV10, a gap as narrow as this crystal's is often half the real one, or less."]}, "run_times": {"this_property": ["HSE06 single point with band energies (8 atoms, 105 k-points, bands at 1 k-point): 47 s on 16 vCPUs (AMD EPYC).", "r²SCAN+rVV10 single point with independent-particle optics, 2 runs (8 atoms, 160 k-points): 11 s (1 k-point for the optics, 31 empty bands) and 2.8 min (58 empty bands) on 4 vCPUs (AMD EPYC).", "Together these used 24 vCPU-minutes."]}}